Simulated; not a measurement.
{"formula": "CuInCr4Te8", "space_group": "F-43m", "property": "electric field gradients and quadrupole couplings", "method": {"name": "r²SCAN+rVV10", "program": "dft", "known_error": "In our tests on 74 crystals, none a known magnet or with a U, 83 quadrupole couplings lay typically 10% from the measured ones, but small ones can be far off, and in four salts with nearly degenerate d orbitals Fe's Mössbauer splittings were mostly 1.6 to 3 times too large."}, "notes": ["The gradients are for atoms at rest. Vzz is the tensor's principal value of largest size. A coupling is the size of eQVzz/h, for the isotope's tabulated quadrupole moment Q (Stone, IAEA, INDC(NDS)-0833, 2021). A site's number counts its element's sites in the structure's order.", "Spin–orbit coupling is left out, which can move the gradients at and beside In and Te. In our tests it moved some heavy elements' by next to nothing, and Bi's in Bi₂Se₃ by over half.", "The gradients are those of the magnetic state, whose order, uneven filling of the orbitals or slight distortion can give a site a gradient or an asymmetry that the structure's symmetry forbids. Where it makes a site's atoms differ, the largest is given. An NQR line leaves out the hyperfine field of that order, which would split it.", "The remaining notes are on the crystal's structure and ground state.", "r²SCAN+rVV10 can give a metal moments that are too large, or that the real one lacks, and can choose the wrong order."], "caution": "Some of these results are doubtful; see the notes after them.", "values": {"sites": {"Cu": {"Vzz_1e21_V_per_m2": 0.0}, "In": {"Vzz_1e21_V_per_m2": 0.0}, "Cr": {"Vzz_1e21_V_per_m2": -1.26, "asymmetry": 0.0, "Vzz_axis": "along ⟨111⟩", "isotope": "53Cr", "quadrupole_coupling_size_MHz": 4.57, "highest_NQR_line_MHz": 2.28}, "Te1": {"Vzz_1e21_V_per_m2": 23.9, "asymmetry": 0.0}, "Te2": {"Vzz_1e21_V_per_m2": 4.04, "asymmetry": 0.0}}}, "structure": {"cell": {"a": 11.435}, "sites": [["Cu", "4a", 0, 0, 0], ["In", "4c", 0.25, 0.25, 0.25], ["Cr", "16e", 0.6293, 0.6293, 0.6293], ["Te", "16e", 0.3892, 0.3892, 0.3892], ["Te", "16e", 0.8678, 0.8678, 0.8678]], "relaxed_in": "r²SCAN+rVV10", "starting_structure": "a calculated one, made by putting other elements into a structure from the Materials Project or the Crystallography Open Database and relaxing it with the learned potential PET-OMat"}, "ground_state": {"method": "r²SCAN+rVV10", "program": "dft", "energy_above_hull_meV_per_atom": 3, "magnetic_order": "ferromagnetic"}, "notes_on_the_results": {"notes": ["Among the atoms of Cr, Vzz lies along 4 different directions.", "By Löwdin's projections, Cr's d orbitals hold 4.84 electrons, and dxy + dx²−y² − (dxz + dyz)/2 − dz² is −0.04, with z along the axis of Vzz. These counts move charge from anions to cations, so they compare only between sites with like neighbours, and to about 0.03 electron. A positive imbalance makes Vzz more positive, but uneven p orbitals, which aren't counted, often outweigh it.", "At Te1 and Te2, a coarser mesh of k-points may change the gradient by up to a quarter, or by 0.04 × 10²¹ V/m² where it is small.", "The remaining notes are on the crystal's structure and ground state.", "The ground state's bands, in r²SCAN+rVV10, touch or overlap only slightly, and that functional can close a real gap.", "Spin–orbit coupling takes the ground state's density of states at the Fermi level from 0.06 to 0.10 per eV per atom."]}, "run_times": {"this_property": ["r²SCAN+rVV10 single point with electric field gradients, 2 runs (14 atoms, spin-polarised): 46 s (6×6×6 k-mesh) and 79 s (8×8×8 k-mesh) on 16 vCPUs (AMD EPYC).", "r²SCAN+rVV10 single point (14 atoms, 6×6×6 k-mesh, spin-polarised): 56 s on 16 vCPUs (AMD EPYC).", "Together these used 48 vCPU-minutes."]}}